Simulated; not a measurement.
{"material": "amorphous La₀.₈Si₀.₂O₀.₉₇N₀.₄₂ on monolayer MoS₂", "family": "amorphous insulators on monolayer channels", "design": {"channel": "MoS2", "host": "La", "guest": "Si", "share": 0.2, "nitrogen": 0.3}, "what": "one periodic stack of amorphous La₀.₈Si₀.₂O₀.₉₇N₀.₄₂ and monolayer MoS₂, with two interfaces", "formula": "La36Mo12H8N20O46S24Si9", "method": "A stack is periodic, with one perfect trigonal prismatic sheet of 12 formula units between the two faces of a film of the insulator. The film was melted and quenched alone by the learned potential PET-MAD, with every mass set to 25 u, and four hydrogens on each face, which extra anions balance (two H₂O in an oxide). Restraints kept it within 21 Å, the anions apart, and each hydrogen on an anion near its face. That potential, with D3's dispersion, laid the sheet on the film and set the stack's height. Then r²SCAN+rVV10 relaxed its atoms for up to about eight steps at Γ, and r²SCAN at one other k-point lined up the sheet and the film's middle by the potentials at their atoms. The insulator's edges are medians over 6 cells of the glass alone, which PET-MAD quenched and r²SCAN relaxed. They are from PBE0 with 1/ε∞ of exact exchange, in one snapshot of PET-MAD's zero-point and 300 K vibrations. The sheet is cut from the 2H crystal, as r²SCAN+rVV10 relaxes that. Its edges are the free sheet's in HSE06, each moved as spin–orbit coupling moves r²SCAN's. The code is our DFT code, but for the crystal, the spin–orbit shifts and the glass's ε∞, which are VASP's.", "check_against_measurements": {"summary": "This method failed its check, against 20 barriers for holes by photoemission on MoS₂ and WS₂ of one or more layers. A change of insulator was 1.31 eV off (root mean square), where 0.5 was allowed and predicting no change gives 1.28. The values were 1.0 eV off, and the worst, one each of TiO₂ and ZnO, 2.5 eV. Three changes of channel on silica were 0.95 eV off, against 0.57. Six conduction edges by internal photoemission were from 0.4 eV too low to 1.4 eV too high. These figures are from before hydrogen was tethered to the anions in the melt. The channel's gap, which the barrier for electrons subtracts, is unchecked, as are the density, the permittivity and the bonds.", "properties": {}}, "caveats": ["The barriers rest on the dipoles of the film's faces, which the potential and the assumed amount of hydrogen set, and the standard errors leave that out. The potential feels no long-range field, and nothing keeps a film unpolarised. So a stack's barriers are for the film's middle, between faces whose own can differ by 2 eV. An insulator that is grown on a sheet may meet it quite differently, and its screening of the sheet's gap isn't included.", "A stack has a gap if r²SCAN gives it over 0.3 eV at its one k-point. The others are averaged in, and the mean is unsound if they are the majority.", "By our own rule, a cell is partly crystallised if its cations' strongest Bragg peak is over half a perfect crystal's. Glassy ones have 0.15 to 0.4 of it, and some lie between.", "The hybrid's gaps of these glasses can miss those of real films by about 2 eV either way. Silica's is 9.9 eV against a measured 8.9 (Afanas'ev and Stesmans, 2000).", "The quick quench leaves defects in some films, such as molecules of water, or silicon with under four anions."], "this_stack": {"electron_barrier_ev": null, "hole_barrier_ev": null, "r2scan_gap_at_one_k_point_ev": 0.066}, "mean_of_all_stacks": {"electron_barrier_ev": null, "hole_barrier_ev": null, "percent_with_a_gap": 6.667}, "partly_crystallised": false, "strongest_bragg_peak_of_the_cations": 0.194, "closest_pair_across_without_hydrogen": {"atoms": "S–O", "angstrom": 2.7}, "hydrogens_on_no_anion": 0, "oxygens_with_two_or_more_hydrogens": 0, "silicons_with_under_four_anions": 1, "quench_ps": 15.0, "structure_from_learned_potential": {"lattice_angstrom": [[11.0, 0.0, 0.0], [-5.5, 9.526, 0.0], [0.0, 0.0, 25.377]], "sites_fractional": [["Mo", 0.1812, 0.676, 0.0505], ["S", 0.8487, 0.3442, 0.9908], ["S", 0.8499, 0.345, 0.1139], ["Mo", 0.3491, 0.0106, 0.0503], ["S", 0.0131, 0.675, 0.9895], ["S", 0.0159, 0.6784, 0.1122], ["Mo", 0.1802, 0.1781, 0.051], ["S", 0.846, 0.8439, 0.989], ["S", 0.8474, 0.8438, 0.1123], ["Mo", 0.3474, 0.5106, 0.0509], ["S", 0.0141, 0.1783, 0.9899], ["S", 0.0145, 0.1777, 0.113], ["Mo", 0.5169, 0.8453, 0.0508], ["S", 0.18, 0.5086, 0.9896], ["S", 0.1821, 0.5113, 0.1126], ["Mo", 0.5168, 0.3462, 0.052], ["S", 0.1782, 0.0091, 0.9901], ["S", 0.1797, 0.0094, 0.1093], ["Mo", 0.682, 0.6777, 0.0515], ["S", 0.3488, 0.3437, 0.9898], ["S", 0.3481, 0.3453, 0.1127], ["Mo", 0.8467, 0.0106, 0.0513], ["S", 0.5156, 0.6776, 0.99], ["S", 0.5144, 0.6776, 0.1122], ["Mo", 0.6851, 0.1775, 0.0524], ["S", 0.3489, 0.8441, 0.9888], ["S", 0.3487, 0.8432, 0.111], ["Mo", 0.8476, 0.51, 0.0521], ["S", 0.5211, 0.1806, 0.9922], ["S", 0.5163, 0.1773, 0.1121], ["Mo", 0.0111, 0.8414, 0.0502], ["S", 0.6829, 0.5119, 0.9909], ["S", 0.682, 0.512, 0.1135], ["Mo", 0.0147, 0.3443, 0.0518], ["S", 0.6823, 0.012, 0.9899], ["S", 0.6803, 0.0093, 0.1132], ["O", 0.645, 0.355, 0.2579], ["O", 0.2995, 0.5789, 0.6568], ["N", 0.2643, 0.4447, 0.2674], ["O", 0.3515, 0.0876, 0.4938], ["N", 0.3608, 0.8765, 0.4446], ["Si", 0.1437, 0.9954, 0.7541], ["N", 0.3829, 0.3156, 0.3524], ["La", 0.0436, 0.2156, 0.253], ["O", 0.6534, 0.1935, 0.7119], ["O", 0.5115, 0.2596, 0.5883], ["O", 0.14, 0.614, 0.8422], ["La", 0.5421, 0.6018, 0.5112], ["La", 0.0302, 0.8395, 0.562], ["O", 0.8456, 0.1024, 0.7971], ["O", 0.2081, 0.2858, 0.6262], ["N", 0.6073, 0.6836, 0.83], ["Si", 0.7321, 0.4997, 0.2908], ["La", 0.7687, 0.3261, 0.5372], ["La", 0.2004, 0.8798, 0.2144], ["O", 0.7456, 0.8022, 0.474], ["O", 0.3403, 0.6973, 0.323], ["La", 0.8604, 0.3505, 0.6747], ["O", 0.8992, 0.7489, 0.3833], ["La", 0.4293, 0.3724, 0.2585], ["O", 0.3289, 0.5954, 0.7832], ["O", 0.5154, 0.3607, 0.6813], ["La", 0.9092, 0.9235, 0.8238], ["La", 0.0098, 0.0866, 0.6623], ["O", 0.34, 0.5597, 0.8745], ["La", 0.3971, 0.6983, 0.2371], ["O", 0.2273, 0.1315, 0.7142], ["La", 0.6312, 0.3187, 0.7912], ["La", 0.8829, 0.2496, 0.3847], ["O", 0.6407, 0.5843, 0.2903], ["La", 0.6013, 0.985, 0.7561], ["La", 0.2879, 0.9147, 0.8446], ["La", 0.8076, 0.0146, 0.5443], ["La", 0.1456, 0.4475, 0.5833], ["O", 0.1054, 0.8393, 0.4721], ["O", 0.1355, 0.8404, 0.2984], ["O", 0.883, 0.6142, 0.2679], ["La", 0.3498, 0.9079, 0.3412], ["O", 0.0304, 0.9726, 0.2213], ["La", 0.4109, 0.1094, 0.6738], ["N", 0.1101, 0.3401, 0.8222], ["La", 0.9122, 0.5721, 0.4314], ["N", 0.7539, 0.5709, 0.7741], ["Si", 0.2351, 0.1615, 0.3613], ["O", 0.5509, 0.8115, 0.5506], ["N", 0.5853, 0.6576, 0.7197], ["N", 0.075, 0.5059, 0.3912], ["O", 0.5478, 0.527, 0.6014], ["La", 0.9875, 0.6288, 0.7828], ["O", 0.8516, 0.0862, 0.4484], ["La", 0.2272, 0.6284, 0.4753], ["O", 0.7384, 0.4616, 0.3528], ["O", 0.2417, 0.7106, 0.5678], ["O", 0.6445, 0.0892, 0.5174], ["O", 0.1903, 0.6652, 0.2198], ["Si", 0.9628, 0.2678, 0.7833], ["O", 0.7387, 0.866, 0.3622], ["Si", 0.605, 0.5818, 0.7748], ["O", 0.9882, 0.5217, 0.5136], ["O", 0.0085, 0.2676, 0.7207], ["O", 0.8847, 0.3654, 0.7824], ["O", 0.4651, 0.4181, 0.7852], ["O", 0.7865, 0.0021, 0.2426], ["O", 0.6322, 0.4835, 0.4574], ["O", 0.3427, 0.1038, 0.8967], ["La", 0.6119, 0.9195, 0.4253], ["O", 0.004, 0.7802, 0.8599], ["La", 0.552, 0.2601, 0.4085], ["O", 0.7514, 0.4693, 0.6216], ["O", 0.4724, 0.9079, 0.6743], ["N", 0.9686, 0.9021, 0.7377], ["La", 0.6472, 0.6341, 0.386], ["N", 0.0434, 0.0388, 0.5315], ["La", 0.3019, 0.2762, 0.8575], ["N", 0.0752, 0.1256, 0.3421], ["La", 0.2232, 0.7515, 0.6606], ["O", 0.5594, 0.3685, 0.8736], ["N", 0.9138, 0.2982, 0.2898], ["O", 0.432, 0.9305, 0.2516], ["La", 0.4257, 0.9484, 0.5481], ["N", 0.2555, 0.0434, 0.3959], ["O", 0.4566, 0.6525, 0.4251], ["La", 0.3274, 0.4178, 0.706], ["O", 0.9939, 0.6043, 0.691], ["Si", 0.5815, 0.4072, 0.622], ["La", 0.9105, 0.8504, 0.3015], ["O", 0.4725, 0.8375, 0.833], ["La", 0.2721, 0.2223, 0.5449], ["N", 0.6084, 0.1007, 0.3576], ["O", 0.7718, 0.3277, 0.4428], ["O", 0.2105, 0.8875, 0.7487], ["O", 0.4813, 0.0762, 0.7952], ["Si", 0.449, 0.6819, 0.8313], ["La", 0.5501, 0.7502, 0.6387], ["N", 0.282, 0.4488, 0.5148], ["La", 0.0532, 0.5533, 0.2923], ["N", 0.8941, 0.2502, 0.597], ["Si", 0.2647, 0.9589, 0.4513], ["N", 0.3347, 0.1416, 0.2193], ["La", 0.962, 0.957, 0.434], ["N", 0.1589, 0.0529, 0.8174], ["La", 0.668, 0.1433, 0.2671], ["La", 0.2787, 0.4857, 0.3627], ["Si", 0.2036, 0.5128, 0.832], ["N", 0.8252, 0.8703, 0.6244], ["La", 0.8124, 0.6932, 0.6828], ["N", 0.2358, 0.9548, 0.6124], ["H", 0.4221, 0.163, 0.1981], ["H", 0.9693, 0.9459, 0.191], ["H", 0.771, 0.9655, 0.2072], ["H", 0.2699, 0.1467, 0.1916], ["H", 0.5902, 0.3595, 0.9082], ["H", 0.4242, 0.14, 0.9193], ["H", 0.9747, 0.7191, 0.8904], ["H", 0.6134, 0.6338, 0.8631]]}, "structure_after_r2scan": {"lattice_angstrom": [[11.0, 0.0, 0.0], [-5.5, 9.526, 0.0], [0.0, 0.0, 25.377]], "sites_fractional": [["Mo", 0.1784, 0.6589, 0.0459], ["S", 0.8463, 0.3276, 0.9853], ["S", 0.8462, 0.3256, 0.1088], ["Mo", 0.3467, 0.9939, 0.0448], ["S", 0.0103, 0.6578, 0.9852], ["S", 0.0139, 0.6601, 0.1085], ["Mo", 0.1788, 0.1605, 0.0452], ["S", 0.844, 0.8253, 0.9848], ["S", 0.8445, 0.8258, 0.1081], ["Mo", 0.3445, 0.4944, 0.0457], ["S", 0.0116, 0.1604, 0.9844], ["S", 0.0134, 0.1603, 0.1078], ["Mo", 0.5138, 0.8272, 0.0452], ["S", 0.1766, 0.4921, 0.9847], ["S", 0.1792, 0.4939, 0.1079], ["Mo", 0.5128, 0.326, 0.0459], ["S", 0.175, 0.9894, 0.985], ["S", 0.1786, 0.9936, 0.1052], ["Mo", 0.6781, 0.6599, 0.0469], ["S", 0.3462, 0.3281, 0.9843], ["S", 0.3456, 0.3282, 0.1064], ["Mo", 0.846, 0.9926, 0.0463], ["S", 0.5133, 0.6599, 0.9845], ["S", 0.5107, 0.6602, 0.1079], ["Mo", 0.6808, 0.1602, 0.0466], ["S", 0.3453, 0.8259, 0.9835], ["S", 0.3473, 0.8272, 0.1057], ["Mo", 0.846, 0.4924, 0.0476], ["S", 0.5161, 0.1605, 0.985], ["S", 0.5131, 0.159, 0.107], ["Mo", 0.0096, 0.8241, 0.0464], ["S", 0.6815, 0.4948, 0.9861], ["S", 0.6774, 0.492, 0.1084], ["Mo", 0.0126, 0.3273, 0.0466], ["S", 0.681, 0.9943, 0.9844], ["S", 0.6793, 0.9925, 0.1076], ["O", 0.654, 0.3388, 0.2621], ["O", 0.2618, 0.5707, 0.6613], ["N", 0.2951, 0.4581, 0.276], ["O", 0.3551, 0.0984, 0.4947], ["N", 0.3768, 0.8938, 0.4438], ["Si", 0.1122, 0.0026, 0.7546], ["N", 0.4224, 0.3298, 0.3663], ["La", 0.0881, 0.2226, 0.2656], ["O", 0.6454, 0.1911, 0.7107], ["O", 0.4884, 0.2492, 0.597], ["O", 0.1136, 0.6228, 0.8455], ["La", 0.5788, 0.6123, 0.5193], ["La", 0.0041, 0.8502, 0.5582], ["O", 0.8261, 0.1134, 0.7984], ["O", 0.2001, 0.2893, 0.6274], ["N", 0.5824, 0.6944, 0.8306], ["Si", 0.7524, 0.4798, 0.2957], ["La", 0.7815, 0.3648, 0.5363], ["La", 0.2329, 0.8888, 0.2122], ["O", 0.7938, 0.7709, 0.4803], ["O", 0.4101, 0.7377, 0.3332], ["La", 0.8529, 0.356, 0.6762], ["O", 0.9291, 0.7419, 0.3795], ["La", 0.4502, 0.3725, 0.272], ["O", 0.3031, 0.6064, 0.7863], ["O", 0.5104, 0.3585, 0.6904], ["La", 0.8762, 0.9251, 0.823], ["La", 0.9913, 0.0945, 0.6572], ["O", 0.3188, 0.5749, 0.8777], ["La", 0.4537, 0.7293, 0.2472], ["O", 0.2021, 0.1389, 0.7155], ["La", 0.6108, 0.3274, 0.7825], ["La", 0.9177, 0.2562, 0.3865], ["O", 0.671, 0.5756, 0.2971], ["La", 0.5828, 0.9863, 0.7548], ["La", 0.2658, 0.926, 0.8422], ["La", 0.7994, 0.0304, 0.5389], ["La", 0.1328, 0.4434, 0.5831], ["O", 0.1174, 0.8468, 0.4755], ["O", 0.1476, 0.8301, 0.292], ["O", 0.8976, 0.5875, 0.2669], ["La", 0.3537, 0.916, 0.3426], ["O", 0.0387, 0.9725, 0.2228], ["La", 0.3818, 0.1023, 0.6809], ["N", 0.0901, 0.3501, 0.8267], ["La", 0.9723, 0.5887, 0.4301], ["N", 0.7293, 0.5835, 0.7747], ["Si", 0.2632, 0.1898, 0.3755], ["O", 0.5551, 0.8241, 0.5399], ["N", 0.5598, 0.6722, 0.719], ["N", 0.1058, 0.5168, 0.3841], ["O", 0.5282, 0.5184, 0.6104], ["La", 0.9626, 0.6387, 0.7827], ["O", 0.8338, 0.0595, 0.4457], ["La", 0.2889, 0.6651, 0.4895], ["O", 0.7647, 0.4468, 0.3575], ["O", 0.2899, 0.7345, 0.5767], ["O", 0.644, 0.1338, 0.5175], ["O", 0.2407, 0.6805, 0.2183], ["Si", 0.9477, 0.2776, 0.785], ["O", 0.7635, 0.8445, 0.3625], ["Si", 0.5809, 0.596, 0.7741], ["O", 0.0233, 0.5375, 0.5214], ["O", 0.0025, 0.2769, 0.7236], ["O", 0.8716, 0.3773, 0.7808], ["O", 0.4418, 0.4319, 0.7863], ["O", 0.7388, 0.9347, 0.2439], ["O", 0.644, 0.4564, 0.4753], ["O", 0.3307, 0.114, 0.8982], ["La", 0.6135, 0.9003, 0.4096], ["O", 0.9846, 0.7913, 0.8607], ["La", 0.5809, 0.2409, 0.4213], ["O", 0.7345, 0.4666, 0.6226], ["O", 0.4491, 0.9071, 0.675], ["N", 0.9384, 0.9122, 0.7375], ["La", 0.6783, 0.6093, 0.3967], ["N", 0.0405, 0.0595, 0.5315], ["La", 0.2788, 0.2804, 0.8544], ["N", 0.1147, 0.1897, 0.3609], ["La", 0.1956, 0.7557, 0.6607], ["O", 0.5463, 0.3494, 0.8724], ["N", 0.9381, 0.2882, 0.2884], ["O", 0.4476, 0.9472, 0.2528], ["La", 0.436, 0.9885, 0.5554], ["N", 0.2496, 0.041, 0.3976], ["O", 0.4958, 0.6522, 0.4331], ["La", 0.2977, 0.4153, 0.7088], ["O", 0.9662, 0.6116, 0.6916], ["Si", 0.5649, 0.3987, 0.6294], ["La", 0.9046, 0.8094, 0.2957], ["O", 0.4504, 0.8507, 0.8348], ["La", 0.2749, 0.2336, 0.5466], ["N", 0.6251, 0.0974, 0.3579], ["O", 0.8203, 0.3448, 0.4464], ["O", 0.1764, 0.8915, 0.749], ["O", 0.4488, 0.0828, 0.7865], ["Si", 0.4252, 0.6942, 0.8333], ["La", 0.4975, 0.7387, 0.6322], ["N", 0.3032, 0.4644, 0.5199], ["La", 0.0848, 0.5494, 0.2862], ["N", 0.894, 0.251, 0.6013], ["Si", 0.2724, 0.9656, 0.4532], ["N", 0.3383, 0.1591, 0.215], ["La", 0.9714, 0.9517, 0.4293], ["N", 0.1322, 0.062, 0.818], ["La", 0.6885, 0.1382, 0.2695], ["La", 0.3108, 0.5041, 0.3718], ["Si", 0.1799, 0.5238, 0.8356], ["N", 0.8122, 0.8677, 0.6161], ["La", 0.7828, 0.6999, 0.68], ["N", 0.2173, 0.9551, 0.6142], ["H", 0.4286, 0.198, 0.1933], ["H", 0.9747, 0.9538, 0.1938], ["H", 0.7631, 0.9437, 0.207], ["H", 0.2642, 0.1538, 0.1895], ["H", 0.61, 0.4067, 0.8997], ["H", 0.4308, 0.1848, 0.8993], ["H", 0.9587, 0.7242, 0.8891], ["H", 0.5909, 0.644, 0.8631]]}, "definitions": "The barrier for holes is the channel's valence edge less the insulator's, and that for electrons is the insulator's conduction edge less the channel's. By our own rule, the glass's valence edge passes over one filled level for every 20 anions, which in oxides usually puts it 0.2 to 0.7 eV under the highest, and with nitrogen can put it further. Its conduction edge passes over up to as many empty levels that are spread over fewer than ten atoms.", "notes_on_the_results": {"why_null": "Most of this design's stacks have no gap, so charge can cross their interfaces and pin the line-up. The mean barriers are left null, as are those of each stack with no gap."}, "run_times": ["r²SCAN and HSE06 on the channel in our DFT code, 2 runs (3 to 12 atoms): 8 to 30 s each on 16 vCPUs (AMD EPYC, Intel Xeon).", "melt, quench and vibrations of the glass with PET-MAD, 6 runs (98 atoms): 1,778 to 2,466 s each on 4 vCPUs (AMD EPYC).", "r²SCAN relaxation of the glass in our DFT code, 6 runs (98 atoms): 191 to 949 s each on 16 vCPUs (AMD EPYC, Intel Xeon).", "levels of the glass in our DFT code, once with HSE06 and twice with dielectric-dependent PBE0, 6 runs (98 atoms): 305 to 619 s each on 16 vCPUs (AMD EPYC, Intel Xeon).", "melt and quench of the film with PET-MAD, 16 runs (119 atoms): 1,715 to 2,528 s each on 4 vCPUs (AMD EPYC).", "relaxation of the sheet on the film with PET-MAD and D3, 16 runs (155 atoms): 353 to 693 s each on 4 vCPUs (AMD EPYC).", "r²SCAN+rVV10 relaxation of the stack in our DFT code, 15 runs (155 atoms): 92 to 484 s each on 16 vCPUs (AMD EPYC, Intel Xeon).", "r²SCAN+rVV10 relaxation of the stack in our DFT code, with no result as it stopped with an error, 2 runs: 396 to 508 s each on 16 vCPUs (AMD EPYC)."]}